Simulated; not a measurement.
{"defect": "interstitial Si", "place": "1.3 Å into the amorphous HfO₂ from interface 2, the first interface of SiO₂ with HfO₂", "stack": "HfO₂/SiO₂ on Si(001)", "series": ["interstitial Si in a stack of HfO₂/SiO₂ on Si(001), by its depth at interface 2, the first interface of SiO₂ with HfO₂"], "model": "The clean cell has 289 atoms and is 10.9 × 10.9 Å in the plane. It repeats 16 Å of Si, 6 Å of amorphous SiO₂, 10 Å of amorphous HfO₂ and 6 Å of amorphous SiO₂, with no vacuum. The cell is a periodic stack of 16 Å of Si(001), at its own r²SCAN lattice in the plane, and 10 Å of amorphous HfO₂, of about 9.5 g/cm³, with 6 Å of amorphous SiO₂ between them on each side. The channel's two faces have 24 Si–O and 4 Si–H bonds, and 2 Si–Si between their own atoms. The film has just enough oxygen to close every shell. The learned potentials NEP89 and PET-MAD melted the film and cooled it over about 160 ps, with restraints that kept the faces' chosen bonds, the layers and a small dipole, and kept it from crystallising. It was chosen from several such quenches for a clean gap and a weak field in the channel, in r²SCAN. r²SCAN made and undid 24 defects in it, to let it settle, and relaxed its atoms and its period. A real interface has many local structures, and this is only one model.", "method": "Plane-wave PAW DFT in our DFT code, with waves that fade out about a cutoff of 510 eV and end at 561, the one k-point (¼, ¼, ¼) and 0.01 eV of Gaussian smearing. The meta-GGA r²SCAN and the screened hybrid HSE06 each relaxed all the atoms, at a fixed lattice. The learned potential PET-MAD, which knows no charge, relaxed 110 starts near this site and proposed 31 forms. Rough neutral single points, and then the relaxed states' orbitals, suggested which charges could be stable with the Fermi level between about -1.6 and 2.7 eV on HSE06's scale below. No charge past ±4 was tried, nor past ±2 in a cell that differs from the clean one only by an O atom or an added H. r²SCAN relaxed the likeliest forms, and some that were built by rule, with the charge +2, +1 or 0. In each charge that it held, it also relaxed any new form among the lowest two that another learned potential found from those forms and 32 or more distortions. That search had two rounds, whose starts and forms are counted together, repeats included. The second had more and other distortions, and handed up to twice as many forms to r²SCAN. HSE06 relaxed the lowest of them and further starts, with the charge +2, +1 or 0. Each charge's lowest state was then solved again, in every functional, with a free spin and a search for lower electronic states. A charge counts only if it stays at the defect. Its periodic images are removed by this study's own solution of Komsa and Pasquarello's model, with a Gaussian charge and a fitted dipole between layers of calculated permittivity, lined up at the far atoms. As a check, HSE06 relaxed each state again in a cell of twice the area, without that search. A layer's band edges are calculated apart, in the same functional on a k-mesh, and lined up by the potential at its inner atoms. They are the bulk material's, and lack a thin layer's confinement, though a monolayer's are those of the lone sheet. A crystal's have r²SCAN's shift from spin–orbit coupling, which nothing else has, and a glass's lie in the tails of its bands. No energy has vibrations or temperature.", "known_errors": "Against 10 measured levels of dangling bonds at Si and SiC under SiO₂, HSE06 was 0.58 eV off on average (28% of the gap). That failed our check, as it did no better between like cases than predicting no change. On Si its +1/0 levels were on average 0.31 eV too low (28%), and its 0/−1 levels 0.13 eV too high (12%). On SiC those of a C adatom over a second-layer C, which may not be the measured centre, were 2.01 eV too high (62%). Against 46 measured levels of main-group defects in bulk crystals, placed in the middle of such stacks' channels, HSE06 gave a value for 43, and was 0.13 eV off on average (7% of the gap). That missed our marks, but beat predicting no change between like cases. Against 24 measured levels of transition metals placed likewise, HSE06 was 0.18 eV off on average (13% of the gap). That passed our check. Against 9 measured levels in insulators, which are less surely assigned, HSE06 gave a value for 7, and was 0.54 eV off on average (8% of the insulator's calculated gap), mostly too low. That missed our marks, but beat predicting no change between like cases. Against 36 measured valence offsets at insulators, HSE06 was 0.73 eV off on average (36% of their size), mostly too low. That missed our marks, but beat predicting no change between like cases. HSE06's isotropic hyperfine couplings were a median of 22% from 9 measured ones. That missed our marks, but beat predicting no change between like cases. This stack's HSE06 barrier for holes from Si into amorphous SiO₂, as a mean over its interfaces, is 0.61 eV (14%) under the median of 4 laboratories' measurements. This stack's HSE06 barrier for holes from amorphous HfO₂ into amorphous SiO₂, as a mean over its interfaces, is 0.54 eV (53%) under the median of 2 laboratories' measurements. This stack's HSE06 barrier for electrons from the valence edge of Si into amorphous SiO₂, as a mean over its interfaces, is 0.63 eV (15%) under the median of 2 laboratories' measurements. A 4×4 k-mesh moved r²SCAN's formation energies of seven defects by up to 0.03 eV (about 1%) in a stack on Si that is 12 Å wide, and a Si vacancy's by 0.18 eV (about 5%) in one of 11 Å. The search for forms had one round unless the method says two, and it can miss a lower one, above all in a glass. After one round, a harder search put some charge over 0.1 eV lower in r²SCAN in 18 of 70 random defects, by 0.55 eV on average (19% of those formation energies) and up to 1.3. After two, a third round did so in 8 of 50 others, by 0.47 eV on average (23% of those formation energies) and up to 1.0. A state with fewer than two unpaired electrons had our DFT code's light search for lower electronic states, and its standard one lowered none of 180 such states. In 139 defects, VASP's r²SCAN levels on the same structures differed by 0.02 eV on average (0.8% of the first layer's HSE06 gap).", "notes": ["In HSE06 these atoms have left their sites in the clean stack, by up to 1.6 Å: in charge +2 and +1, O164. The energies and levels of such a charge include that rearrangement.", "The defect may have further levels in its own layer's wider gap, since a charge whose orbital lies in the bands of Si can't be kept on it here.", "A level within about 1 eV of an edge of amorphous HfO₂ may be that of a carrier which the glass traps by itself, beside the defect.", "In charge +2 it lies 0.0 Å into the amorphous SiO₂ from interface 2, the first interface of SiO₂ with HfO₂.", "In charge +1 it lies 0.1 Å into the amorphous SiO₂ from interface 2, the first interface of SiO₂ with HfO₂.", "At a level outside the gap of Si, one of the two charges would in time give its carrier to those bands. It stays at the defect here, since this thin cell's gap is wider or its own atoms hold it."], "conventions": "Edges, levels and orbitals count from each functional's own valence edge of Si, where that layer comes nearest to the defect. A formation energy has the Fermi level there, and exchanges atoms with Si. A solid element has its r²SCAN structure, a dense k-mesh, and no spin unless it's Cr, Mn, Fe, Co or Ni. Atoms keep their numbers in the clean stack. The near atoms' places count from the defect's centre, with z across the layers. Each is at its periodic image nearest that, so a bond may cross the cell's edge. An IAO charge is an atom's charge in our DFT code's intrinsic atomic orbitals. A distortion includes any shift of whole layers against each other, which so small a cell can exaggerate.", "band_edges_eV": {"HSE06": {"Si": {"valence": 0.0, "conduction": 1.13}, "amorphous SiO₂": {"valence": -3.5, "conduction": 3.97}, "amorphous HfO₂": {"valence": -3.19, "conduction": 2.36}}, "HISS": {"Si": {"valence": 0.0, "conduction": 1.41}, "amorphous SiO₂": {"valence": -4.02, "conduction": 4.52}, "amorphous HfO₂": {"valence": -3.62, "conduction": 2.74}}, "TASK": {"Si": {"valence": 0.0, "conduction": 1.0}, "amorphous SiO₂": {"valence": -3.25, "conduction": 5.24}, "amorphous HfO₂": {"valence": -2.93, "conduction": 2.39}}, "r²SCAN": {"Si": {"valence": 0.0, "conduction": 0.76}, "amorphous SiO₂": {"valence": -2.91, "conduction": 3.45}, "amorphous HfO₂": {"valence": -2.68, "conduction": 1.77}}, "G₀W₀ from HSE06, in the bulk crystal, on HSE06's scale, with no like correction to the defect's levels": {"known_error": "G₀W₀'s edges aren't shown to be better than the hybrids'. It has no vertex terms or vibrations, its gap of Si is 1.41 eV, or 26% over the 1.12 measured at room temperature, and a start from r²SCAN made seven crystals' gaps 6 to 15% narrower.", "Si": {"valence": -0.55, "conduction": 0.86}}}, "lowest held charges as the Fermi level rises through the gap of Si": {"HSE06": ["+2", "+1"], "HISS": ["+2", "+1"], "TASK": ["+2", "0"], "r²SCAN": ["+2", "+1"]}, "charge_transition_levels": [{"charges": "+2/+1", "eV": {"HSE06": 1.0, "HISS": 1.19, "TASK": 0.73, "r²SCAN": 0.67}, "against Si": {"in the gap": ["HSE06", "HISS", "TASK", "r²SCAN"]}, "in_HSE06": {"both_charges_can_be_the_lowest": true, "mass_weighted_distortion_angstrom_root_u": 3.7, "note": "The two charges differ in their bonds, so the distortion and any relaxation energy include that rebonding, which may have a barrier.", "from the edges of Si, eV": {"over_valence": 1.0, "under_conduction": 0.13}, "from the edges of amorphous SiO₂, eV": {"over_valence": 4.5, "under_conduction": 2.97}, "from the edges of amorphous HfO₂, eV": {"over_valence": 4.19, "under_conduction": 1.36}, "at the fixed atoms of charge +2": {"relaxation_energy_eV": 0.89}, "eV in a cell of twice the area": 0.96}}, {"charges": "+1/0", "eV": {"HSE06": 1.2, "HISS": 1.5, "TASK": 0.73, "r²SCAN": 0.94}, "against Si": {"over the conduction edge": ["HSE06", "HISS", "r²SCAN"], "in the gap": ["TASK"]}, "in_HSE06": {"both_charges_can_be_the_lowest": true, "mass_weighted_distortion_angstrom_root_u": 23.1, "note": "The two charges differ in their bonds, so the distortion and any relaxation energy include that rebonding, which may have a barrier.", "from the edges of Si, eV": {"over_valence": 1.2, "under_conduction": -0.07}, "from the edges of amorphous SiO₂, eV": {"over_valence": 4.7, "under_conduction": 2.77}, "from the edges of amorphous HfO₂, eV": {"over_valence": 4.39, "under_conduction": 1.16}, "eV in a cell of twice the area": 1.06}}], "U = E(q+1) + E(q−1) − 2E(q), in eV, by q": {"+1": {"HSE06": 0.2, "HISS": 0.31, "TASK": 0.0, "r²SCAN": 0.27}}, "charge_states": [{"charge": "+2", "formation_energy_eV": {"HSE06": 0.56, "HISS": 0.14, "r²SCAN": 1.2}, "in_HSE06": {"net_spin_moment_mu_B": 0, "atoms": [{"atom": "Si290", "bonds_angstrom": {"O164": 1.618, "O215": 1.661, "O127": 1.779, "Hf144": 3.272}, "bond_angles_degrees": [97.5, 98.4, 105.2, 106.2, 108.2, 135.0], "iao_charge": 1.09}, {"atom": "Hf136", "bonds_angstrom": {"O226": 1.966, "O124": 1.988, "O167": 2.019, "O288": 2.072, "O238": 2.145}, "iao_charge": 1.56, "iao_charge_in_the_clean_stack": 1.57}, {"atom": "O165", "bonds_angstrom": {"Hf148": 2.054, "Hf274": 2.162, "Hf168": 2.186}, "bond_angles_degrees": [107.4, 107.7, 114.0], "iao_charge": -0.8, "iao_charge_in_the_clean_stack": -0.81}, {"atom": "O164", "bonds_angstrom": {"Si290": 1.618, "Si138": 1.625}, "bond_angles_degrees": [147.4], "iao_charge": -0.9, "iao_charge_in_the_clean_stack": -0.86}, {"atom": "Hf182", "bonds_angstrom": {"O263": 2.031, "O286": 2.065, "O273": 2.069, "O125": 2.089, "O215": 2.181, "O195": 2.383}, "iao_charge": 1.42, "iao_charge_in_the_clean_stack": 1.56}, {"atom": "Hf208", "bonds_angstrom": {"O277": 2.082, "O125": 2.091, "O128": 2.101, "O286": 2.117, "O256": 2.148, "O200": 2.211, "O173": 2.269}, "iao_charge": 1.54, "iao_charge_in_the_clean_stack": 1.54}, {"atom": "O273", "bonds_angstrom": {"Hf182": 2.069, "Hf274": 2.103, "Hf239": 2.227}, "bond_angles_degrees": [102.8, 104.3, 141.2], "iao_charge": -0.79, "iao_charge_in_the_clean_stack": -0.81}, {"atom": "O215", "bonds_angstrom": {"Si290": 1.661, "Hf239": 2.08, "Hf182": 2.181}, "bond_angles_degrees": [87.1, 105.6, 156.3], "iao_charge": -0.82, "iao_charge_in_the_clean_stack": -0.75}], "new_bonds_angstrom": {"O127–Si290": 1.78, "Hf144–Si290": 3.27, "O164–Si290": 1.62, "O165–Hf274": 2.16, "Hf182–O273": 2.07, "O215–Si290": 1.66}, "broken_bonds_angstrom": {"Hf136–O165": 2.93, "O164–Hf182": 3.52, "Hf208–O273": 3.03, "O215–Hf274": 4.1, "O273–Hf283": 3.52}, "largest_move_of_a_host_atom_angstrom": {"within 5 Å": 1.36, "beyond": 0.54}, "localised_orbitals": [{"eV": -2.01, "spin": "both", "filling": 1.0, "share_on_the_near_atoms": 0.88, "largest_shares": {"Si290": 0.36, "O215": 0.1, "O195": 0.1, "Hf182": 0.08}}], "included_correction_for_periodic_images_eV": -0.48, "near_atoms_angstrom": {"Si290": [1.1, -0.57, -1.36], "O225": [-1.34, 1.3, 0.5], "O215": [-0.16, -1.61, -1.08], "O127": [0.13, 0.83, -1.87], "Si271": [-1.37, 1.13, -1.13], "O130": [1.29, 1.77, 0.49], "O273": [-0.92, -2.09, 1.2], "Hf182": [1.03, -2.42, 0.57], "O132": [-2.41, -0.06, -1.23], "O196": [0.39, 0.77, 2.57], "Hf144": [2.3, 0.24, 1.57], "Hf239": [-2.12, -2.16, -0.67], "Hf255": [-0.13, 2.63, 1.69], "O263": [1.27, -1.58, 2.4], "Hf274": [-0.66, -0.94, 2.94], "O164": [1.7, -1.27, -2.69], "Hf285": [-3.35, 0.53, 0.94], "O143": [-1.79, 2.56, -1.72], "O195": [3.22, -1.55, 0.91], "O286": [0.59, -4.06, -0.6], "O200": [-1.8, 3.9, 0.71], "O277": [0.74, 4.29, 0.76], "O238": [-1.44, 2.8, 3.22], "O125": [0.81, -4.08, 1.82], "O256": [-2.48, -4.1, 0.12], "Si138": [2.33, -2.61, -3.36], "O165": [-0.16, -0.09, 4.86], "Hf168": [1.32, 1.48, 4.53], "Hf208": [-0.68, -5.08, 0.75], "O173": [-0.95, 5.04, -1.37], "O167": [-2.89, 0.45, 5.06], "Hf136": [-1.94, 2.22, 5.23], "O128": [-1.61, -5.25, 2.63], "O288": [-0.01, 2.89, 5.58], "Hf148": [0.5, -1.62, 6.06], "O124": [-3.29, 3.61, 4.79], "O226": [-2.24, 1.73, 7.1]}}, "change of HSE06's formation energy in a cell of twice the area, eV": 0.1, "higher_forms_without_the_electronic_search": {"HSE06": [{"eV_higher": 0.09, "net_spin_moment_mu_B": 0, "new_bonds_angstrom": {"O121–Hf239": 2.75, "O127–Si290": 1.85, "O143–Si282": 1.62, "Hf144–Si290": 2.94, "O164–Si290": 1.69, "O165–Hf274": 2.07, "O190–Si290": 1.58, "O215–Si271": 1.65}, "broken_bonds_angstrom": {"Hf136–O165": 2.92, "O143–Si271": 2.67, "Hf174–O263": 2.93, "O190–Si282": 3.23, "O215–Hf274": 3.37}}], "r²SCAN": [{"eV_higher": 0.16, "net_spin_moment_mu_B": 0, "new_bonds_angstrom": {"O127–Si290": 1.76, "O137–Hf174": 2.34, "O164–Si290": 1.61, "O165–Hf274": 2.4, "Hf182–O273": 2.21, "Hf182–Si290": 2.84, "O215–Si271": 1.8, "O215–Si290": 1.66}, "broken_bonds_angstrom": {"O164–Hf182": 3.47, "Hf182–O215": 3.45, "Hf208–O273": 2.99, "O215–Hf274": 4.03, "Hf239–O286": 3.37, "O273–Hf283": 3.82}}, {"eV_higher": 0.33, "net_spin_moment_mu_B": 0, "new_bonds_angstrom": {"O127–Si290": 1.8, "Hf144–Si290": 2.96, "O164–Si290": 1.65, "O165–Hf274": 2.15, "Hf182–Si290": 2.75, "O190–Si290": 1.75, "O244–Hf253": 2.7}, "broken_bonds_angstrom": {"Hf136–O165": 2.97, "O215–Hf274": 3.13, "Hf239–O286": 3.2}}, {"eV_higher": 0.69, "net_spin_moment_mu_B": 0, "new_bonds_angstrom": {"O130–Si290": 1.65, "Hf144–O179": 2.16, "Hf144–O244": 2.6, "Hf144–Si290": 2.73, "O165–Hf274": 2.18, "O196–Si290": 1.7, "O215–Si290": 1.74}, "broken_bonds_angstrom": {"O130–Hf144": 3.57, "Hf136–O165": 3.05, "Hf144–O196": 3.32}}]}}, {"charge": "+1", "formation_energy_eV": {"HSE06": 1.55, "HISS": 1.34, "r²SCAN": 1.87}, "in_HSE06": {"net_spin_moment_mu_B": 1, "atoms": [{"atom": "Si290", "bonds_angstrom": {"O164": 1.629, "O215": 1.651, "O127": 1.84}, "bond_angles_degrees": [94.1, 101.7, 102.2], "iao_charge": 1.03}, {"atom": "Hf182", "bonds_angstrom": {"O263": 2.081, "O286": 2.132, "O273": 2.138, "O125": 2.145, "O215": 2.237, "O195": 2.289}, "iao_charge": 1.23, "iao_charge_in_the_clean_stack": 1.56}, {"atom": "Hf144", "bonds_angstrom": {"O229": 2.079, "O195": 2.103, "O130": 2.13, "O158": 2.166, "O196": 2.196, "O263": 2.322}, "iao_charge": 1.4, "iao_charge_in_the_clean_stack": 1.58}, {"atom": "Hf136", "bonds_angstrom": {"O226": 1.978, "O124": 1.987, "O167": 2.022, "O288": 2.069, "O238": 2.131}, "iao_charge": 1.56, "iao_charge_in_the_clean_stack": 1.57}, {"atom": "O165", "bonds_angstrom": {"Hf148": 2.047, "Hf168": 2.189, "Hf274": 2.205}, "bond_angles_degrees": [106.2, 106.6, 114.1], "iao_charge": -0.81, "iao_charge_in_the_clean_stack": -0.81}, {"atom": "O164", "bonds_angstrom": {"Si138": 1.623, "Si290": 1.629}, "bond_angles_degrees": [132.8], "iao_charge": -0.91, "iao_charge_in_the_clean_stack": -0.86}, {"atom": "Hf208", "bonds_angstrom": {"O125": 2.06, "O277": 2.091, "O128": 2.113, "O286": 2.118, "O256": 2.173, "O200": 2.248, "O173": 2.277}, "iao_charge": 1.54, "iao_charge_in_the_clean_stack": 1.54}, {"atom": "O273", "bonds_angstrom": {"Hf274": 2.074, "Hf182": 2.138, "Hf239": 2.231}, "bond_angles_degrees": [99.4, 104.5, 139.5], "iao_charge": -0.8, "iao_charge_in_the_clean_stack": -0.81}], "new_bonds_angstrom": {"O127–Si290": 1.84, "O164–Si290": 1.63, "O165–Hf274": 2.21, "Hf182–O273": 2.14, "O215–Si290": 1.65}, "broken_bonds_angstrom": {"Hf136–O165": 2.92, "O164–Hf182": 3.69, "Hf208–O273": 2.95, "O215–Hf274": 4.02, "O273–Hf283": 3.42}, "largest_move_of_a_host_atom_angstrom": {"within 5 Å": 1.56, "beyond": 0.52}, "hirshfeld_spins": {"Hf182": 0.36, "Hf144": 0.29, "Si290": 0.07}, "hyperfine_couplings_MHz": [{"atom": "Hf144", "isotope": "Hf-177", "isotropic": 150.4, "principal_values": [139.3, 144.8, 167.0]}, {"atom": "Hf182", "isotope": "Hf-177", "isotropic": 13.5, "principal_values": [-8.3, 12.9, 36.0]}, {"atom": "Si290", "isotope": "Si-29", "isotropic": 15.2, "principal_values": [-3.1, 16.7, 32.0]}, {"atom": "O263", "isotope": "O-17", "isotropic": -5.5, "principal_values": [-16.9, -0.6, 1.1]}], "localised_orbitals": [{"eV": -1.84, "spin": "up", "filling": 1.0, "share_on_the_near_atoms": 0.89, "largest_shares": {"Si290": 0.37, "O215": 0.1, "Hf182": 0.1, "O195": 0.1}}, {"eV": -1.6, "spin": "down", "filling": 1.0, "share_on_the_near_atoms": 0.85, "largest_shares": {"Si290": 0.4, "O215": 0.09, "O195": 0.08, "Hf182": 0.08}}, {"eV": 0.26, "spin": "up", "filling": 1.0, "share_on_the_near_atoms": 0.8, "largest_shares": {"Hf182": 0.28, "Hf144": 0.23, "Si290": 0.11, "O263": 0.07}}], "included_correction_for_periodic_images_eV": -0.13, "near_atoms_angstrom": {"O215": [-0.24, -1.58, -1.04], "O225": [-1.33, 1.3, 0.54], "Si290": [1.11, -0.72, -1.46], "O127": [0.16, 0.81, -1.85], "Si271": [-1.32, 1.11, -1.09], "O130": [1.28, 1.78, 0.49], "Hf182": [1.09, -2.34, 0.59], "O273": [-0.93, -2.15, 1.24], "O132": [-2.41, -0.04, -1.18], "O196": [0.4, 0.79, 2.61], "Hf144": [2.26, 0.23, 1.58], "Hf239": [-2.13, -2.17, -0.64], "Hf274": [-0.63, -0.95, 2.91], "Hf255": [-0.12, 2.65, 1.7], "O263": [1.32, -1.66, 2.54], "Hf285": [-3.35, 0.53, 0.93], "O143": [-1.73, 2.55, -1.68], "O164": [1.44, -1.31, -2.94], "O195": [3.21, -1.54, 0.95], "O158": [3.68, 1.52, 0.59], "O286": [0.6, -4.02, -0.63], "O200": [-1.78, 3.91, 0.73], "O277": [0.75, 4.3, 0.75], "O238": [-1.44, 2.82, 3.23], "O229": [2.76, 0.36, 3.59], "O125": [0.84, -4.09, 1.81], "O256": [-2.51, -4.11, 0.12], "Si138": [2.24, -2.63, -3.45], "O165": [-0.18, -0.08, 4.88], "Hf168": [1.32, 1.48, 4.55], "Hf208": [-0.64, -5.04, 0.75], "O173": [-0.93, 5.04, -1.36], "O167": [-2.9, 0.46, 5.06], "Hf136": [-1.93, 2.23, 5.21], "O128": [-1.6, -5.24, 2.62], "Hf148": [0.48, -1.62, 6.05], "O288": [-0.02, 2.91, 5.59], "O124": [-3.3, 3.61, 4.79], "O226": [-2.24, 1.74, 7.11]}}, "change of HSE06's formation energy in a cell of twice the area, eV": 0.06, "higher_forms_without_the_electronic_search": {"HSE06": [{"eV_higher": 0.23, "net_spin_moment_mu_B": 1, "new_bonds_angstrom": {"O127–Si290": 1.85, "O143–Si282": 1.62, "Hf144–Si290": 2.87, "O164–Si290": 1.69, "O165–Hf274": 2.13, "O190–Si290": 1.58, "O215–Si271": 1.65, "Hf239–O286": 2.27}, "broken_bonds_angstrom": {"Hf136–O165": 2.95, "O143–Si271": 2.66, "O190–Si282": 3.25, "O215–Hf274": 2.94}}], "r²SCAN": [{"eV_higher": 0.15, "net_spin_moment_mu_B": 1, "new_bonds_angstrom": {"O127–Si290": 1.85, "O143–Si282": 1.63, "Hf144–Si290": 2.87, "O164–Si290": 1.69, "O165–Hf274": 2.14, "O190–Si290": 1.59, "O215–Si271": 1.65}, "broken_bonds_angstrom": {"Hf136–O165": 2.94, "O143–Si271": 2.66, "O190–Si282": 3.25, "O215–Hf274": 2.9}}, {"eV_higher": 0.4, "net_spin_moment_mu_B": 1, "new_bonds_angstrom": {"O127–Si290": 1.8, "O137–Hf174": 2.39, "Hf144–Si290": 3.27, "O164–Si290": 1.63, "O165–Hf274": 2.2, "O215–Si290": 1.66, "O244–Hf253": 2.76}, "broken_bonds_angstrom": {"O164–Hf182": 3.49, "Hf174–O263": 3.33, "O215–Hf274": 3.6, "Hf239–O286": 3.48}}, {"eV_higher": 0.54, "net_spin_moment_mu_B": 1, "new_bonds_angstrom": {"O127–Si290": 1.91, "Hf144–Si290": 2.74, "O164–Si290": 1.69, "O165–Hf274": 2.26, "O190–Si290": 1.75}, "broken_bonds_angstrom": {"Hf136–O165": 2.87}}, {"eV_higher": 0.74, "net_spin_moment_mu_B": 1, "new_bonds_angstrom": {"O127–Si290": 1.6, "Hf144–O164": 2.14, "O164–Si290": 1.64, "O165–Hf274": 2.21, "Hf182–O273": 2.1, "O190–Hf230": 2.4, "O215–Si290": 1.62, "Hf245–O249": 2.54, "Si271–Si290": 2.25}, "broken_bonds_angstrom": {"O127–Si271": 3.1, "Hf136–O165": 2.88, "Si138–O164": 3.82, "Hf208–O273": 3.17, "O215–Hf274": 4.45, "Hf239–O286": 3.45, "O273–Hf283": 3.77}}, {"eV_higher": 1.2, "net_spin_moment_mu_B": 1, "new_bonds_angstrom": {"O127–Si290": 1.79, "O130–Si290": 1.75, "Hf140–O164": 2.29, "O165–Hf274": 2.17, "O215–Si290": 1.74}, "broken_bonds_angstrom": {"Hf136–O165": 3.01, "O215–Hf274": 2.84}}]}}, {"charge": "0", "formation_energy_eV": {"HSE06": 2.75, "HISS": 2.84, "r²SCAN": 2.8}, "in_HSE06": {"net_spin_moment_mu_B": 0, "atoms": [{"atom": "Si290", "bonds_angstrom": {"O225": 1.733, "O215": 1.793, "O130": 2.053, "Si271": 2.231}, "bond_angles_degrees": [87.8, 92.2, 95.5, 98.6, 100.6, 163.3], "iao_charge": 0.62}, {"atom": "O132", "bonds_angstrom": {"Si271": 1.598, "Hf239": 2.08}, "bond_angles_degrees": [129.3], "iao_charge": -0.88, "iao_charge_in_the_clean_stack": -0.88}, {"atom": "Hf285", "bonds_angstrom": {"O231": 2.012, "O151": 2.041, "O234": 2.056, "O225": 2.116, "O179": 2.123, "O183": 2.132}, "iao_charge": 1.56, "iao_charge_in_the_clean_stack": 1.53}, {"atom": "Hf136", "bonds_angstrom": {"O226": 1.978, "O124": 1.996, "O167": 2.016, "O288": 2.079, "O238": 2.12}, "iao_charge": 1.57, "iao_charge_in_the_clean_stack": 1.57}, {"atom": "O165", "bonds_angstrom": {"Hf148": 2.097, "Hf274": 2.184, "Hf168": 2.227}, "bond_angles_degrees": [103.1, 107.2, 113.2], "iao_charge": -0.82, "iao_charge_in_the_clean_stack": -0.81}, {"atom": "Hf208", "bonds_angstrom": {"O125": 2.064, "O286": 2.083, "O277": 2.088, "O128": 2.11, "O256": 2.131, "O173": 2.275, "O200": 2.471}, "iao_charge": 1.57, "iao_charge_in_the_clean_stack": 1.54}, {"atom": "O273", "bonds_angstrom": {"Hf283": 1.956, "Hf274": 2.015}, "bond_angles_degrees": [107.2], "iao_charge": -0.76, "iao_charge_in_the_clean_stack": -0.81}, {"atom": "O215", "bonds_angstrom": {"Si290": 1.793, "Hf239": 2.036, "Hf182": 2.063}, "bond_angles_degrees": [91.3, 122.8, 143.6], "iao_charge": -0.76, "iao_charge_in_the_clean_stack": -0.75}], "new_bonds_angstrom": {"O121–Hf239": 2.42, "O130–Si290": 2.05, "O165–Hf274": 2.18, "O215–Si290": 1.79, "O225–Hf274": 2.56, "O225–Si290": 1.73, "Si271–Si290": 2.23}, "broken_bonds_angstrom": {"O132–Hf285": 3.63, "Hf136–O165": 2.87, "Hf208–O273": 3.11, "O215–Hf274": 3.25, "O225–Si271": 2.88, "Hf239–O273": 3.23}, "largest_move_of_a_host_atom_angstrom": {"within 5 Å": 0.96, "beyond": 0.58}, "localised_orbitals": [{"eV": -2.23, "spin": "both", "filling": 1.0, "share_on_the_near_atoms": 0.85, "largest_shares": {"Si290": 0.25, "Si271": 0.1, "O215": 0.1, "O127": 0.1}}, {"eV": -1.28, "spin": "both", "filling": 1.0, "share_on_the_near_atoms": 0.9, "largest_shares": {"Si290": 0.3, "Hf144": 0.1, "Hf182": 0.09, "Si271": 0.08}}], "included_correction_for_periodic_images_eV": 0.0, "near_atoms_angstrom": {"Si290": [0.0, 0.0, 0.0], "O225": [-1.23, 0.63, 1.04], "O215": [-0.55, -1.7, -0.18], "O130": [1.11, 1.67, 0.43], "Si271": [-1.04, 0.75, -1.82], "Hf182": [1.35, -2.4, 0.22], "Hf144": [2.27, 0.19, 1.65], "O196": [0.49, 0.8, 2.74], "O132": [-2.12, -0.41, -2.03], "O127": [0.22, 0.91, -2.83], "O263": [1.23, -1.67, 2.33], "Hf255": [-0.14, 2.59, 1.81], "Hf274": [-0.7, -0.96, 2.98], "O143": [-1.78, 2.21, -1.58], "O164": [1.99, -2.1, -1.65], "Hf239": [-2.35, -2.19, -0.99], "Hf285": [-3.34, 0.59, 1.24], "O273": [-1.6, -2.54, 2.13], "O231": [-3.57, -1.11, 0.19], "O151": [-2.63, -0.23, 2.97], "O200": [-1.8, 3.61, 0.73], "O286": [0.5, -4.11, -0.8], "O277": [0.73, 4.22, 0.76], "O125": [0.85, -4.02, 1.6], "O238": [-1.51, 2.71, 3.26], "O256": [-2.41, -4.14, -0.04], "O165": [-0.26, -0.07, 4.93], "Hf168": [1.3, 1.49, 4.6], "O183": [-4.81, 1.46, -0.03], "O173": [-0.9, 4.78, -1.37], "O234": [-3.95, 2.25, 2.29], "Hf208": [-0.64, -5.1, 0.65], "O179": [-5.05, -0.35, 2.07], "Hf283": [-2.18, -3.72, 3.58], "Hf136": [-1.95, 2.22, 5.28], "O167": [-3.04, 0.52, 5.23], "O128": [-1.58, -5.38, 2.52], "O288": [-0.03, 2.94, 5.57], "Hf148": [0.43, -1.7, 6.05], "O124": [-3.3, 3.62, 4.8], "O226": [-2.17, 1.76, 7.19]}}, "change of HSE06's formation energy in a cell of twice the area, eV": -0.07, "higher_forms_without_the_electronic_search": {"HSE06": [{"eV_higher": 0.13, "net_spin_moment_mu_B": 0, "new_bonds_angstrom": {"O121–Hf239": 2.57, "O127–Si290": 1.68, "O164–Si290": 1.87, "O165–Hf274": 2.17, "O215–Si290": 1.86, "Si271–Si290": 2.31}, "broken_bonds_angstrom": {"O127–Si271": 2.77, "Hf136–O165": 2.89, "Hf208–O273": 2.98, "O215–Hf274": 3.48}}], "r²SCAN": [{"eV_higher": 0.06, "net_spin_moment_mu_B": 0, "new_bonds_angstrom": {"O121–Hf239": 2.57, "O127–Si290": 1.68, "O164–Si290": 1.84, "O165–Hf274": 2.17, "O215–Si290": 1.88, "O244–Hf253": 2.74, "Si271–Si290": 2.32}, "broken_bonds_angstrom": {"O127–Si271": 2.79, "Hf136–O165": 2.88, "Hf208–O273": 2.98, "O215–Hf274": 3.43, "Hf239–O286": 3.58}}, {"eV_higher": 0.15, "net_spin_moment_mu_B": 0, "new_bonds_angstrom": {"Hf144–Si290": 2.66, "O164–Si290": 1.73, "O165–Hf274": 2.33, "O190–Si290": 1.72, "Hf260–Si290": 2.72}, "broken_bonds_angstrom": {"O173–Hf208": 2.83}}, {"eV_higher": 0.21, "net_spin_moment_mu_B": 0, "new_bonds_angstrom": {"O127–Si290": 1.86, "O164–Si290": 1.65, "O165–Hf274": 2.31, "Hf182–O273": 2.25, "O215–Si290": 1.64}, "broken_bonds_angstrom": {"Hf136–O165": 2.9, "O164–Hf182": 3.73, "O215–Hf274": 3.78, "Hf239–O286": 3.27, "O273–Hf283": 3.14}}, {"eV_higher": 0.43, "net_spin_moment_mu_B": 0, "new_bonds_angstrom": {"O127–Si290": 1.84, "O143–Si282": 1.62, "Hf144–Si290": 2.86, "O164–Si290": 1.68, "O165–Hf274": 2.18, "O190–Si290": 1.59, "O215–Si271": 1.65}, "broken_bonds_angstrom": {"Hf136–O165": 2.95, "O143–Si271": 2.72, "O190–Si282": 3.24}}, {"eV_higher": 0.47, "net_spin_moment_mu_B": 0, "new_bonds_angstrom": {"O121–Hf239": 2.34, "Hf144–Si290": 2.78, "O165–Hf274": 2.21, "O215–Si290": 1.68, "O225–Si290": 1.7, "Hf274–Si290": 2.61}, "broken_bonds_angstrom": {"O132–Hf285": 3.6, "Hf136–O165": 2.94, "O200–Hf208": 3.3, "O215–Hf274": 3.56, "O225–Hf255": 3.22, "Hf239–O273": 3.45, "Hf239–O286": 3.47}}, {"eV_higher": 0.95, "net_spin_moment_mu_B": 0, "new_bonds_angstrom": {"O127–Si290": 1.81, "O137–Hf174": 2.41, "O164–Si290": 1.64, "O165–Hf274": 2.22, "O215–Si290": 1.65, "O244–Hf253": 2.81}, "broken_bonds_angstrom": {"O164–Hf182": 3.51, "Hf174–O263": 3.41, "O215–Hf274": 3.7, "Hf239–O286": 3.51}}, {"eV_higher": 1.24, "net_spin_moment_mu_B": 0, "new_bonds_angstrom": {"O127–Si290": 1.88, "O130–Si290": 1.79, "Hf140–O164": 2.21, "O165–Hf274": 2.26, "Hf182–Si290": 2.44, "O215–Si290": 1.8}, "broken_bonds_angstrom": {"Hf136–O165": 2.97}}, {"eV_higher": 1.3, "net_spin_moment_mu_B": 0, "new_bonds_angstrom": {"O130–Si290": 1.67, "Hf144–O179": 2.56, "Hf144–O244": 2.71, "Hf144–Si290": 2.48, "O165–Hf274": 2.2, "O196–Si290": 1.74, "O215–Si290": 1.78}, "broken_bonds_angstrom": {"O130–Hf144": 3.47, "Hf136–O165": 3.06, "Hf144–O196": 3.3}}]}}], "to_add_to_HSE06's_formation_energies_eV": {"with Si from amorphous SiO₂ that is in equilibrium with the element O": 8.58}, "agreement_of_the_functionals": {"formation_energies_of_one_sign": "3 of 3"}, "run_times": ["r²SCAN relaxation in our DFT code, 17 runs (289 to 290 atoms): 156 to 3,293 s each on 16 vCPUs (AMD EPYC, Intel Xeon, Intel Xeon 6975P-C).", "search of the defect's forms with the learned potential PET-MAD, 2 runs (290 atoms): 431 to 820 s each on 16 vCPUs (AMD EPYC).", "r²SCAN single point with a search for lower states in our DFT code, 4 runs (289 to 290 atoms): 184 to 1,851 s each on 32 vCPUs (AMD EPYC, Intel Xeon).", "r²SCAN rough single points on the proposed forms in our DFT code, 8 runs (290 atoms): 193 to 569 s each on 16 vCPUs (AMD EPYC, Intel Xeon, Intel Xeon Platinum 8375C).", "relaxations with a learned potential, and not DFT, 6 runs (290 atoms): 10 to 24 s each on one shared H100.", "r²SCAN relaxation in our DFT code, 14 runs (289 to 290 atoms): 17 to 39 s each on one H100.", "HSE06 relaxation in our DFT code (289 atoms): 481 s on 32 vCPUs (AMD EPYC).", "HSE06 single point with a search for lower states in our DFT code, 5 runs (289 to 290 atoms): 74 to 157 s each on one H100.", "HSE06 relaxation in our DFT code, 9 runs (290 to 579 atoms): 28 to 178 s each on one H100.", "HISS single point with a search for lower states in our DFT code, 3 runs (290 atoms): 95 to 104 s each on one H100.", "HISS single point with a search for lower states in our DFT code (289 atoms): 100 s on one H200.", "TASK single point with a search for lower states in our DFT code, 3 runs (290 atoms): 20 to 34 s each on one H100.", "TASK single point with a search for lower states in our DFT code (289 atoms): 215 s on 32 vCPUs (AMD EPYC).", "HSE06 relaxation in our DFT code (578 atoms): 81 s on one H200."]}